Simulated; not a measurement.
{"formula": "Cs2TlInBr6", "space_group": "Fm-3m", "property": "effective masses", "method": {"name": "r²SCAN+rVV10 without spin–orbit coupling or phonons, as the bare bands' conductivity masses, averaged over each edge's carriers at 300 K", "program": "The DFT code and BoltzTraP2 26.3.1", "known_error": "In our tests against HSE06 with spin–orbit coupling, r²SCAN's mean masses were 8% off for the electrons of 12 semiconductors and 13% off for the holes of nine, which were mostly too light."}, "notes": ["The distance to the next band is the least at one k-point, among the states within 0.1 eV of the edge.", "Spin–orbit coupling on its heavy atoms can change the masses markedly.", "The remaining notes are on the crystal's structure and ground state.", "Without spin–orbit coupling, the gap in r²SCAN+rVV10 of a halide of Tl or Pb is typically about 10% too narrow."], "values": {"electron_mass_mₑ": 0.31, "electron_density_of_states_mass_mₑ": 0.78, "effective_density_of_conduction_states_at_300_K_per_cm3": 1.7e+19, "conduction_bottom_at": "L", "distance_to_the_next_conduction_band_eV": 3.17, "hole_mass_mₑ": 0.6, "hole_density_of_states_mass_mₑ": 2.1, "effective_density_of_valence_states_at_300_K_per_cm3": 7.6e+19, "valence_top_at": "X", "distance_to_the_next_valence_band_eV": 0.92}, "structure": {"cell": {"a": 11.499}, "sites": [["Cs", "8c", 0.25, 0.25, 0.25], ["Tl", "4a", 0, 0, 0], ["In", "4b", 0.5, 0.5, 0.5], ["Br", "24e", 0.2675, 0, 0]], "relaxed_in": "r²SCAN+rVV10", "starting_structure": "a calculated one from the Materials Project"}, "ground_state": {"method": "r²SCAN+rVV10", "program": "dft", "energy_above_hull_meV_per_atom": 30, "magnetic_order": "none"}, "run_times": {"this_property": ["r²SCAN+rVV10 single point with band energies (10 atoms, 3×3×3 k-mesh, bands at 10 k-points): 5 s on 4 vCPUs (AMD EPYC).", "r²SCAN+rVV10 single point with band energies, 5 runs (10 atoms, 3×3×3 k-mesh): from 8 s (bands at 61 k-points) to 14 s (bands at 320 k-points) on 16 vCPUs (AMD EPYC), summing to 51 s.", "BoltzTraP2, band interpolation and Boltzmann transport (10 atoms, 2 bands, 421 irreducible k-points): 9 s on 4 vCPUs (AMD EPYC).", "Together these used 15 vCPU-minutes."]}}